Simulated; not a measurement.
{"formula": "V3Te4", "space_group": "C2/m", "property": "band gap", "method": {"name": "HSE06, without phonons or spin–orbit coupling", "program": "dft", "known_error": "In our tests HSE06 left no gap in two magnets that are measured to have one of about 1 eV or more."}, "notes": ["The calculation keeps the crystal's symmetry, so it could miss a gap that needs orbitals or charges to order, or atoms to pair.", "The remaining notes are on the crystal's structure and ground state.", "r²SCAN can give a metal moments that are too large, or that the real one lacks, and can choose the wrong order.", "r²SCAN's large moments on V made several metals' volumes over 5% too large in our tests."], "caution": "The crystal's structure or ground state is in some doubt; see the notes after the results.", "values": {"band_gap_eV": 0.0}, "structure": {"cell": {"a": 14.044, "b": 3.995, "c": 6.932, "beta": 118.02}, "sites": [["V", "2a", 0, 0, 0], ["V", "4i", 0.2567, 0, 0.2873], ["Te", "4i", 0.1134, 0, 0.4518], ["Te", "4i", 0.3647, 0, 0.0253]], "relaxed_in": "r²SCAN", "starting_structure": "a measured one from the Crystallography Open Database"}, "ground_state": {"method": "r²SCAN", "program": "dft", "energy_above_hull_meV_per_atom": 0, "band_gap_eV": 0.0, "band_gap_with_spin_orbit_eV": 0.0, "magnetic_order": "ferromagnetic", "kind_of_order_is_decided_in_this_method": false}, "notes_on_the_results": {"notes": ["It isn't counted as a half-metal in HSE06: the minority spin has a gap of 0.46 eV, but the Fermi level lies at or beyond its lower edge.", "The remaining notes are on the crystal's structure and ground state.", "Its volume ends 10% larger and its cell's b ends 8% longer than in the measured structure from which it began, which is beyond the usual error.", "Learned potentials relaxed some other structures of this formula and put them higher, and DFT didn't calculate them, so one may still be lower.", "The magnetic order is undecided, since the lowest states are too close to rank with confidence."]}, "run_times": {"this_property": ["HSE06 single point with band energies, 2 runs (7 atoms, 108 k-points, bands at 9 k-points, spin-polarised): 16 min each on 16 vCPUs.", "PBEsol+U single point, 2 runs (7 atoms, 16 k-points, spin-polarised): 11 to 35 s each on 4 vCPUs (Intel Xeon).", "PBEsol+U search for the lowest filling of the orbitals (7 atoms, 16 k-points, spin-polarised, light settings): 40 s on 4 vCPUs (Intel Xeon).", "Together these used 8.6 vCPU-hours."]}}